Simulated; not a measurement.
{"formula": "GdNi", "space_group": "Cmcm", "property": "relaxed structure and ground state", "method": {"name": "optB88-vdW", "program": "VASP 6.6.1", "in_general": "The crystal is relaxed with density functional theory in VASP, a plane-wave PAW code, using optB88-vdW, a nonlocal van der Waals functional, with spin. DFT starts from a learned potential's guess (PET-MAD or PET-OMat) where that lies near the starting structure, and from the starting structure too where the guess goes far. A few collinear magnetic orders are tried wherever a moment survives, and the relaxation keeps the starting symmetry unless such an order lowers it. All this is at 0 K, for perfectly ordered crystals, without zero-point energy, spin–orbit coupling or a Hubbard U. VASP gives the energies, forces and stresses, and our own optimiser moves the atoms and the cell, with the stress corrected for the finite cutoff."}, "structure": {"cell": {"a": 3.734, "b": 10.291, "c": 4.217}, "sites": [["Gd", "4c", 0, 0.1383, 0.25], ["Ni", "4c", 0, 0.4241, 0.25]], "relaxed_in": "optB88-vdW", "starting_structure": "a measured one from the Crystallography Open Database", "before_relaxation": {"space_group": "Cmcm", "cell": {"a": 3.778, "b": 10.365, "c": 4.221}, "sites": [["Gd", "4c", 0, 0.14, 0.25], ["Ni", "4c", 0, 0.428, 0.25]]}}, "values": {"volume_Å3_per_atom": 20.25, "density_g_per_cm3": 8.85, "formation_energy_eV_per_atom": -0.481, "band_gap_eV": 0.0, "magnetic_order": "antiferromagnetic", "net_spin_moment_μB_per_formula_unit": 0.0, "largest_atomic_spin_moment_μB": 6.97}, "measured": ["Measured at an unlisted temperature: a = 3.778 Å, b = 10.365 Å and c = 4.221 Å (Blanco et al., Journal of Physics: Condensed Matter 4, 8233, 1992; COD 1539780). The relaxed volume is 2.0% smaller. In the measured cell, the relaxed fractional coordinates put every atom within 0.04 Å of its measured place."], "notes_on_the_results": {"notes": ["Relaxed GdNi: space group Cmcm, 4 atoms in the primitive cell, 20.25 Å³ per atom, 8.85 g/cm³", "Neighbours: Gd has 7 Ni (6 at 2.89 and 1 at 2.94 Å) and 8 Gd (2 at 3.54, 4 at 3.64 and 2 at 3.73 Å). Ni has 2 Ni at 2.62 Å (107° apart) and 7 Gd (6 at 2.89 and 1 at 2.94 Å).", "Formation energy: −0.481 eV per atom, from hcp Gd (space group P6_3/mmc, antiferromagnetic in optB88-vdW, unlike the real metal) and ferromagnetic fcc Ni (space group Fm-3m).", "Magnetism: undecided, since the lowest states are too close to rank with confidence. One has a net moment of 7.2 μB per formula unit, and the results here are for another, which is antiferromagnetic, with no net moment. Spins are opposed in all of the Gd–Gd pairs at 3.54 Å and in half at 3.64 Å. The spins form (110) layers 1.0 to 2.5 Å apart, two up and two down. The moments within atomic spheres, whose radii are about 0.4 of each atom's shortest bond and so grow with it, are Gd ±6.97 μB.", "This is the lowest state found from nine collinear starts. On the structure relaxed from parallel spins, rougher runs with fewer k-points give the states these energies in meV per Gd, by the share of Gd–Gd pairs that are opposed: this order (all at 3.54 Å, half at 3.63 Å and all at 3.74 Å), −5.3; half at 3.54 Å, half at 3.63 Å and all at 3.74 Å, −3.3; none at 3.54 Å, all at 3.63 Å and none at 3.74 Å, −0.6; parallel, 0. With each relaxed and with the full k-points, this state lies 3.9 meV per Gd below parallel spins. The list leaves out further states, from +2.6 up.", "Band gap (optB88-vdW): none, so it is a metal. The density of states at the Fermi level, averaged over about 0.1 eV, is 0.75 per eV per atom."]}, "run_times": {"this_calculation": ["VASP, optB88-vdW single point, 15 runs (spin-polarised): from 85 s (4 atoms, 270 k-points, light settings) to 32 min (8 atoms, 720 k-points) on 16 vCPUs, summing to 96 min.", "The learned potential PET-OMat, finite-difference Hessian to precondition DFT's relaxation, 3 runs: from 7 s to 9 s (both of those: 4 atoms) on 4 vCPUs (Intel Xeon), summing to 24 s.", "VASP, optB88-vdW relaxation, 3 runs (spin-polarised, 4 steps): from 6.0 min (4 atoms, 240 k-points) to 85 min (8 atoms, 720 k-points) on 16 vCPUs, summing to 2.1 h.", "VASP, optB88-vdW single point with band energies (8 atoms, 720 k-points, bands at 216 k-points, spin-polarised): 62 min on 16 vCPUs (Intel Xeon).", "Together these used 76 vCPU-hours."]}}